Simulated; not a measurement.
{"formula": "Mn6Ga2C", "space_group": "P4/mmm", "property": "relaxed structure and formation energy", "method": {"name": "r²SCAN", "program": "dft", "known_error": "On magnetic metals in our tests, it missed measured formation enthalpies by 0.08 eV per atom and volumes by 2% on average. Its competing phases and elements may have used any of our builds. Put on one zero, their energies agreed within 0.13 meV per atom in nine of ten, but about one magnetic run in fifty ended in another state."}, "notes": ["A learned potential took the relaxation's first steps, and DFT finished it. No distortion of lower symmetry was looked for, except any that an order of spins or orbitals brings, so the crystal may be unstable against one.", "The hull is built from a list of measured and predicted phases of these elements, in the same method. Most of those were relaxed by a learned potential and then loosely by DFT, which in a few left the potential's cell as it was.", "In our tests the cohesive energies of 22 transition metals missed by 0.4 eV per atom on average, and a compound carries its elements' errors in proportion.", "The states at the Fermi level are averaged over about 0.1 eV.", "A label such as Mn1 counts that element's sites, in the structure's order.", "Our list of phases has no other structure of this formula, so none was compared.", "r²SCAN can give a metal moments that are too large, or that the real one lacks, and can choose the wrong order.", "r²SCAN's large moments on Mn made several metals' volumes over 5% too large in our tests."], "structure": {"cell": {"a": 3.966, "c": 7.592}, "sites": [["Mn", "2e", 0, 0.5, 0.5], ["Mn", "2f", 0, 0.5, 0], ["Mn", "2g", 0, 0, 0.2581], ["Ga", "2h", 0.5, 0.5, 0.248], ["C", "1a", 0, 0, 0]], "relaxed_in": "r²SCAN", "before_relaxation": {"source": "a calculated one, made by putting other elements into a structure from the Materials Project or the Crystallography Open Database and relaxing it with the learned potential PET-OMat", "space_group": "P4/mmm", "cell": {"a": 3.836, "c": 7.039}, "sites": [["Mn", "2e", 0, 0.5, 0.5], ["Mn", "2f", 0, 0.5, 0], ["Mn", "2g", 0, 0, 0.2735], ["Ga", "2h", 0.5, 0.5, 0.2544], ["C", "1a", 0, 0, 0]]}}, "values": {"formation_energy_eV_per_atom": -0.164, "energy_above_hull_meV_per_atom": 1, "cohesive_energy_eV_per_atom": 3.79, "band_gap_eV": 0.0, "states_at_fermi_level_per_eV_per_atom": 0.5, "unenhanced_sommerfeld_coefficient_mJ_per_K2_per_mol_of_atoms": 1.18, "density_g_per_cm3": 6.69, "volume_Å3_per_atom": 13.27, "magnetic_order": "ferrimagnetic", "kind_of_order_is_decided_in_this_method": true, "net_moment_μB_per_formula_unit": 4.99, "dimensions_of_bonding": 3, "is_polar": false, "nearest_neighbours_Å": {"Mn–C": 1.96, "Mn–Mn": 2.7, "Mn–Ga": 2.73}, "neighbours": {"Mn1": "8 Mn (4 at 2.70 and 4 at 2.80 Å) and 4 Ga at 2.76 Å [cuboctahedron]", "Mn2": "2 C at 1.98 Å (180° apart), 4 Ga at 2.73 Å and 8 Mn (4 at 2.79 and 4 at 2.80 Å)", "Mn3": "1 C at 1.96 Å, 8 Mn (4 at 2.70 and 4 at 2.79 Å) and 4 Ga at 2.81 Å", "Ga": "12 Mn (4 at 2.73, 4 at 2.76 and 4 at 2.81 Å) [cuboctahedron]", "C": "6 Mn (2 at 1.96 and 4 at 1.98 Å) [CMn₆ octahedron]"}, "shortest_distances_of_other_pairs_Å": {"Ga–Ga": 3.76}, "lowest_mixture_of_other_formulas": [{"formula": "Mn3GaC", "space_group": "Pm-3m", "share_of_atoms": 0.556, "formation_energy_eV_per_atom": -0.159, "structure_is_from": "the Materials Project"}, {"formula": "Mn3Ga", "space_group": "I4/mmm", "share_of_atoms": 0.444, "formation_energy_eV_per_atom": -0.172, "structure_is_from": "the Materials Project"}], "energy_above_that_mixture_meV_per_atom": 1}, "notes_on_the_results": {"notes": ["The formation energy is relative to antiferromagnetic δ-Mn (lower in r²SCAN than its usual form), α-Ga and graphite."]}, "run_times": {"relaxation_and_ground_state": ["r²SCAN single point, 26 runs (9 atoms, spin-polarised): from 11 s (100 k-points) to 34 s (810 k-points) on 4 vCPUs (AMD EPYC), summing to 8.6 min.", "r²SCAN single point, 10 runs (18 atoms, spin-polarised, light settings): from 10 s (196 k-points) to 21 s (200 k-points) on 16 vCPUs (AMD EPYC), summing to 2.4 min.", "r²SCAN relaxation, 5 runs (9 atoms, spin-polarised): from 11 s (300 k-points, 6 steps) to 21 s (810 k-points, 6 steps) on 16 vCPUs (AMD EPYC), summing to 79 s.", "r²SCAN single point with band energies (9 atoms, 810 k-points, bands at 186 k-points, spin-polarised): 15 s on 16 vCPUs (AMD EPYC).", "Together these used 97 vCPU-minutes."]}}